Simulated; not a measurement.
{"formula": "C12H13N3", "space_group": "P-1", "property": "spin–orbit splittings at the band edges", "method": {"name": "r²SCAN with spin–orbit coupling", "program": "dft", "known_error": "In our tests on 11 semiconductors with no atom heavier than tellurium, r²SCAN's split-off energies were typically 5% under the measured ones (in Carrier and Wei, arXiv:cond-mat/0403409), while its gaps are usually too narrow, and its spin splittings have had only one test against measurement (Sakano et al., arXiv:1205.3005)."}, "notes": ["The bands, and so the gap, were made self-consistent with spin–orbit coupling, with no atom moved.", "The crystal has an inversion, which with time reversal keeps every level twofold, so no band's spins are split.", "The remaining notes are on the crystal's structure and ground state.", "In a crystal of molecules, the gap in r²SCAN+rVV10 was typically 35 to 45% narrower than by G₀W₀ in our tests."], "values": {"r²SCAN_gap_without_the_coupling_eV": 2.56, "r²SCAN_gap_with_the_coupling_eV": 2.56, "valence_top_at": "Γ", "conduction_bottom_at": "Γ", "valence_spin_splitting_meV": 0, "valence_spin_splitting_coefficient_α_eV_Å": 0, "conduction_spin_splitting_meV": 0, "conduction_spin_splitting_coefficient_α_eV_Å": 0}, "structure": {"cell": {"a": 6.811, "b": 7.425, "c": 10.209, "alpha": 98.21, "beta": 92.22, "gamma": 103.1}, "sites": [["C", "2i", 0.1192, 0.01, 0.3291], ["C", "2i", 0.1541, 0.2139, 0.1122], ["C", "2i", 0.1786, 0.2183, 0.3547], ["C", "2i", 0.2089, 0.3135, 0.4818], ["C", "2i", 0.2347, 0.5148, 0.7475], ["C", "2i", 0.2612, 0.5106, 0.5079], ["C", "2i", 0.2699, 0.5062, 0.2703], ["C", "2i", 0.2781, 0.6102, 0.6393], ["C", "2i", 0.2993, 0.6029, 0.3971], ["C", "2i", 0.3091, 0.6067, 0.1544], ["C", "2i", 0.3297, 0.8062, 0.6627], ["C", "2i", 0.3324, 0.149, 0.0526], ["H", "2i", 0.0367, 0.0417, 0.7133], ["H", "2i", 0.0266, 0.096, 0.1148], ["H", "2i", 0.1038, 0.3072, 0.0524], ["H", "2i", 0.1318, 0.9582, 0.4228], ["H", "2i", 0.1668, 0.6201, 0.1078], ["H", "2i", 0.1937, 0.2332, 0.5629], ["H", "2i", 0.2175, 0.9517, 0.2621], ["H", "2i", 0.2968, 0.0995, 0.9465], ["H", "2i", 0.3566, 0.7533, 0.4096], ["H", "2i", 0.3704, 0.037, 0.0994], ["H", "2i", 0.3845, 0.5343, 0.0791], ["H", "2i", 0.4054, 0.7451, 0.1891], ["H", "2i", 0.4666, 0.2641, 0.0635], ["N", "2i", 0.1977, 0.432, 0.8357], ["N", "2i", 0.2014, 0.3151, 0.2493], ["N", "2i", 0.3722, 0.9693, 0.6792]], "relaxed_in": "r²SCAN+rVV10", "starting_structure": "a measured one from the Crystallography Open Database"}, "ground_state": {"method": "r²SCAN+rVV10", "program": "dft", "energy_above_hull_meV_per_atom": 190, "magnetic_order": "none"}, "notes_on_the_results": {"notes": ["Without the coupling, neither edge is a threefold level that lies clear of the other bands, so no split-off energy is given."]}, "run_times": {"this_property": ["r²SCAN single point, 2 runs (56 atoms): 7 s (24 k-points) and 16 s (80 k-points) on 16 vCPUs (AMD EPYC).", "r²SCAN single point with band energies, 2 runs (56 atoms, 24 k-points): 8 s (bands at 7 k-points) and 16 s (bands at 106 k-points) on 16 vCPUs (AMD EPYC).", "r²SCAN+SOC single point with band energies (56 atoms, 24 k-points, with a search for the band edges over many further k-points): 22 s on 16 vCPUs (AMD EPYC).", "Together these used 18 vCPU-minutes."]}}